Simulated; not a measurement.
{"material": "amorphous SiO₂/largely crystalline HfO₂ with an oxide layer of 75% Pm and 25% W", "family": "dipole layers between amorphous silica and largely crystalline hafnia", "design": {"dopant": "W", "codopant": "Pm", "share": 75}, "added_cations_1e14_per_cm2": {"Pm": 5.44, "W": 1.81}, "method": "Learned potentials made this structure. NEP89 quenched the two films, and PET-MAD relaxed them, and then, with every mass set to 25 u, melted the middle of the stack at 5000 K, held it at 3200 K for 4.5 ps, cooled it to 1400 K in 9 ps and then to 100 K, and relaxed it. r²SCAN in our DFT code at 500 eV (PAW, Γ point, dipole correction) then relaxed it for up to 12 steps, towards 0.12 eV/Å. Atoms tagged 0 stayed where the potentials put them, and those tagged 2 moved as one body. The undoped stacks' and crystalline oxides' values were calculated beforehand in our DFT code, with the same PAW files. A threshold shift is the vacuum step of a blank, which is the same stack with a layer of HfO₂, less this stack's. The learned potential is poor for open 4f shells, so it melted La in place of Pm, and only the DFT relaxation tells the two apart. There Pm is trivalent, with its 4f electrons held in the core, so their levels are left out of the gap.", "check_against_measurements": "This method missed its check: for six elements, differences between mean shifts were 0.32 V off, where 0.25 was allowed and predicting no change gives 0.44. That supports a large change's direction, and not its size. The other quantities are unchecked. No measured shift was compared for Pm. No measured shift was compared for W.", "limits": "There is no silicon channel, gate metal or fixed charge, and the layer was put at the interface by hand. The potentials have no explicit long-range electrostatics. PET-MAD's energies favour large dipoles more than r²SCAN's do, so it probably exaggerates differences between layers. The slab's free faces can set its gap. The melt's height is fixed by an assumed volume for each oxide, which the added thickness mostly repeats.", "note": "This is one small glass. Its step scatters from glass to glass by 0.6 to 1.2 V, depending on the layer, so only the mean of many is a prediction. A state's shares are as our DFT code divides it among the atoms, and another division would give other shares.", "caution": "Some of these results are doubtful; see the notes after them.", "zero_of_the_shifts": "The blank only adds HfO₂ to HfO₂, which should shift nothing, yet its vacuum step lies 0.26 ± 0.05 V from that of the stack with no layer, for an unknown cause. So the zero of these shifts is unsure by about that much, and those from the blank were mostly more negative than the measured ones.", "threshold_shift_of_all_cells_V": {"mean": -0.418, "standard_error": 0.075, "cells": 128, "mean_from_the_stack_with_no_layer": -0.153}, "r2SCAN": {"vacuum_step_hafnia_less_silica_eV": -1.51, "slab_gap_eV": 3.012, "highest_filled_state_shares": {"O": 0.95, "Si": 0.03, "Hf": 0.0, "Pm": 0.02, "W": 0.0}, "lowest_empty_state_shares": {"O": 0.38, "Si": 0.02, "Hf": 0.0, "Pm": 0.03, "W": 0.57}, "threshold_shift_V": -0.493, "largest_force_left_eV_per_angstrom": 0.114, "dopants": {"Pm": {"effective_coordination_number": 5.67, "oxygen_bond_angstrom": 2.378, "share_of_its_oxygens_on_Si": 0.38, "share_of_its_oxygens_on_Hf": 0.5}, "W": {"effective_coordination_number": 4.39, "oxygen_bond_angstrom": 1.824, "share_of_its_oxygens_on_Si": 0.22, "share_of_its_oxygens_on_Hf": 0.33}}, "Si_O_Si_bridges": 42, "oxygens_on_one_Si": 12, "O_O_bonds": 0}, "structure_from_the_learned_potentials": {"cell_angstrom": [10.5, 10.5, 31.0], "elements": "O O Si O Si Si Si O O O O Si O O O O O O O Si O Si O Si O Si Si O O Si O Si O O O O O Si O O Si O Si Si O O Si O O O O Si Si O O O Si O Si O O O O O O O O Si O Si Si O Hf O O Hf O Hf O O Hf O Hf O O O O O Hf Hf O O Hf O O O O Hf O O Hf O O O O O O O Hf Hf O O O O Hf O Hf O Hf Hf O O Hf Hf Hf O O Hf O O Hf O Hf O O O O Hf O Hf O O O O O O Pm O W O O Pm O Pm O Pm O O Pm O O O O W Pm O O", "tags": "01110001101101101001010101101101101111000100010111111011000110001001110122111111122221211221121121211211112212212122222112221121222221112211212111111111111111111111111", "positions_angstrom": [[1.367, 3.552, 9.471], [0.934, 4.829, 11.73], [6.872, 4.817, 10.005], [5.034, 4.688, 13.474], [2.68, 0.043, 7.676], [1.785, 3.06, 7.974], [7.221, 2.867, 6.359], [6.444, 2.683, 16.152], [8.978, 8.894, 11.364], [1.906, 1.447, 7.908], [6.468, 9.416, 11.875], [5.113, 8.653, 12.293], [5.672, 4.278, 9.063], [1.366, 6.468, 13.781], [5.484, 7.216, 12.953], [3.459, 10.0, 9.022], [0.884, 2.713, 16.642], [0.466, 3.497, 7.049], [2.461, 7.602, 9.001], [1.462, 3.879, 15.67], [6.526, 1.433, 5.958], [10.494, 6.205, 14.63], [8.234, 2.994, 7.712], [7.742, 9.91, 10.971], [9.153, 5.465, 6.982], [4.917, 5.781, 12.331], [8.278, 0.069, 16.768], [6.089, 9.77, 7.192], [8.084, 0.943, 11.258], [3.449, 10.276, 14.383], [8.081, 5.749, 9.3], [0.107, 8.779, 11.248], [2.174, 3.406, 14.282], [5.876, 3.805, 6.572], [1.951, 9.703, 14.695], [0.836, 7.34, 11.429], [5.955, 5.634, 11.087], [0.906, 3.394, 10.994], [10.291, 7.312, 8.295], [7.688, 7.738, 7.77], [4.943, 3.433, 7.883], [9.919, 9.422, 14.604], [8.811, 6.591, 8.102], [9.366, 3.856, 6.829], [3.839, 0.305, 6.528], [3.974, 8.539, 11.149], [5.399, 0.698, 6.924], [1.985, 2.468, 11.786], [9.965, 2.719, 11.103], [8.202, 2.79, 13.14], [4.424, 9.36, 13.546], [1.683, 6.175, 12.194], [8.425, 2.512, 11.592], [5.242, 8.067, 8.982], [7.545, 3.538, 10.7], [9.067, 6.206, 13.901], [3.756, 8.474, 9.553], [8.5, 3.417, 5.44], [6.584, 8.789, 8.36], [0.683, 1.314, 13.841], [5.498, 8.105, 17.035], [1.533, 9.385, 7.379], [3.312, 3.668, 7.672], [7.314, 9.8, 9.408], [6.824, 0.055, 15.983], [0.505, 9.265, 9.772], [5.182, 1.82, 8.115], [0.557, 10.185, 13.839], [8.704, 9.025, 16.898], [2.02, 2.106, 13.343], [1.046, 8.33, 8.558], [0.788, 9.784, 12.301], [8.384, 9.626, 24.026], [4.886, 0.561, 25.553], [6.422, 4.068, 19.847], [1.146, 0.222, 20.215], [1.605, 9.358, 21.677], [4.857, 5.302, 20.224], [8.399, 9.297, 21.917], [4.808, 9.36, 21.883], [10.064, 2.858, 21.444], [10.132, 5.494, 23.744], [1.38, 4.375, 24.03], [3.134, 0.238, 23.741], [3.133, 5.485, 23.735], [9.968, 1.432, 19.912], [10.134, 0.243, 23.733], [4.58, 5.686, 17.996], [1.4, 5.363, 20.262], [6.634, 6.961, 25.126], [1.382, 0.56, 25.554], [1.176, 0.563, 18.175], [5.024, 0.142, 20.278], [1.38, 3.002, 25.504], [0.128, 3.812, 19.596], [10.4, 6.564, 19.654], [4.879, 3.003, 25.508], [9.829, 2.165, 17.911], [3.132, 2.959, 23.548], [6.175, 6.784, 19.619], [6.671, 2.814, 21.454], [8.381, 5.814, 25.56], [3.954, 8.845, 19.517], [3.084, 6.516, 19.851], [1.378, 6.825, 21.716], [1.345, 4.153, 21.908], [10.133, 8.217, 23.547], [6.633, 8.215, 23.543], [6.62, 7.903, 21.363], [10.134, 6.964, 25.132], [4.884, 5.812, 25.549], [4.864, 6.759, 21.735], [10.134, 2.967, 23.546], [8.431, 4.11, 21.747], [3.134, 6.958, 25.123], [3.134, 8.211, 23.539], [10.135, 1.71, 25.128], [6.635, 0.242, 23.736], [6.634, 1.708, 25.131], [3.133, 2.602, 21.533], [8.403, 1.587, 21.801], [8.385, 0.56, 25.554], [1.383, 9.625, 24.025], [3.134, 1.708, 25.132], [10.075, 7.863, 21.329], [4.834, 4.084, 21.909], [8.383, 8.255, 25.499], [3.181, 7.92, 21.442], [4.883, 8.253, 25.497], [8.386, 3.002, 25.502], [4.883, 4.37, 24.029], [6.634, 5.49, 23.738], [8.384, 4.377, 24.031], [3.097, 1.029, 20.02], [6.642, 1.35, 20.087], [8.332, 6.848, 21.235], [1.386, 8.254, 25.498], [4.885, 9.624, 24.025], [4.867, 1.584, 21.74], [8.3, 0.148, 20.348], [1.386, 5.813, 25.555], [1.288, 1.633, 21.668], [6.628, 2.963, 23.55], [10.078, 9.352, 19.931], [9.272, 1.19, 16.145], [6.982, 5.678, 15.811], [8.294, 5.407, 19.224], [4.209, 10.429, 15.792], [4.281, 7.516, 18.126], [6.673, 9.379, 19.985], [10.329, 7.033, 15.994], [2.76, 2.431, 18.054], [5.017, 1.058, 18.171], [4.822, 4.71, 15.711], [3.31, 1.159, 13.58], [7.738, 7.665, 15.158], [4.018, 2.398, 16.081], [8.74, 3.714, 17.569], [0.613, 8.953, 16.818], [0.132, 4.637, 15.145], [2.785, 7.779, 17.223], [3.299, 6.03, 11.954], [8.274, 0.693, 18.269], [5.402, 1.243, 16.47], [8.327, 3.813, 15.082], [2.536, 4.632, 16.566], [3.123, 3.894, 19.906]]}, "structure_after_r2SCAN": {"cell_angstrom": [10.5, 10.5, 31.0], "elements": "O O Si O Si Si Si O O O O Si O O O O O O O Si O Si O Si O Si Si O O Si O Si O O O O O Si O O Si O Si Si O O Si O O O O Si Si O O O Si O Si O O O O O O O O Si O Si Si O Hf O O Hf O Hf O O Hf O Hf O O O O O Hf Hf O O Hf O O O O Hf O O Hf O O O O O O O Hf Hf O O O O Hf O Hf O Hf Hf O O Hf Hf Hf O O Hf O O Hf O Hf O O O O Hf O Hf O O O O O O Pm O W O O Pm O Pm O Pm O O Pm O O O O W Pm O O", "tags": "01110001101101101001010101101101101111000100010111111011000110001001110122111111122221211221121121211211112212212122222112221121222221112211212111111111111111111111111", "positions_angstrom": [[1.367, 3.552, 9.471], [0.873, 4.959, 11.664], [6.865, 4.821, 10.034], [4.985, 4.818, 13.617], [2.68, 0.043, 7.676], [1.785, 3.06, 7.974], [7.221, 2.867, 6.359], [6.584, 2.868, 16.126], [9.006, 9.0, 11.393], [1.906, 1.447, 7.908], [6.468, 9.453, 11.846], [5.108, 8.714, 12.273], [5.672, 4.278, 9.063], [1.456, 6.459, 13.829], [5.439, 7.285, 12.934], [3.459, 10.0, 9.022], [1.118, 2.869, 16.873], [0.466, 3.497, 7.049], [2.461, 7.602, 9.001], [1.633, 4.029, 15.843], [6.526, 1.433, 5.958], [10.635, 6.273, 14.752], [8.234, 2.994, 7.712], [7.744, 9.981, 10.975], [9.153, 5.465, 6.982], [4.899, 5.821, 12.388], [8.456, 0.264, 16.84], [6.089, 9.77, 7.192], [8.061, 1.013, 11.332], [3.563, 10.471, 14.355], [8.081, 5.749, 9.3], [0.134, 8.884, 11.281], [2.214, 3.556, 14.4], [5.876, 3.805, 6.572], [2.054, 9.902, 14.692], [0.869, 7.469, 11.554], [5.943, 5.6, 11.145], [0.912, 3.482, 11.007], [10.291, 7.312, 8.295], [7.688, 7.738, 7.77], [4.943, 3.433, 7.883], [10.027, 9.601, 14.618], [8.811, 6.591, 8.102], [9.366, 3.856, 6.829], [3.839, 0.305, 6.528], [3.957, 8.571, 11.143], [5.399, 0.698, 6.924], [2.054, 2.688, 11.849], [10.0, 2.75, 11.158], [8.298, 2.95, 13.219], [4.435, 9.506, 13.48], [1.695, 6.232, 12.216], [8.457, 2.582, 11.677], [5.242, 8.067, 8.982], [7.568, 3.562, 10.731], [9.195, 6.225, 14.036], [3.756, 8.474, 9.553], [8.5, 3.417, 5.44], [6.584, 8.789, 8.36], [0.77, 1.48, 13.853], [5.484, 8.408, 17.181], [1.533, 9.385, 7.379], [3.312, 3.668, 7.672], [7.314, 9.8, 9.408], [7.02, 0.237, 16.036], [0.505, 9.265, 9.772], [5.182, 1.82, 8.115], [0.644, 10.363, 13.816], [8.924, 9.231, 16.986], [2.099, 2.306, 13.4], [1.046, 8.33, 8.558], [0.82, 9.955, 12.274], [8.593, 9.744, 24.11], [5.095, 0.68, 25.637], [6.596, 4.086, 19.923], [1.356, 0.297, 20.246], [1.789, 9.453, 21.751], [5.119, 5.433, 20.246], [8.602, 9.428, 21.998], [5.007, 9.474, 21.97], [10.286, 2.916, 21.531], [10.34, 5.612, 23.829], [1.588, 4.493, 24.114], [3.343, 0.356, 23.826], [3.341, 5.604, 23.819], [10.205, 1.532, 19.937], [10.343, 0.361, 23.818], [4.77, 5.952, 18.044], [1.605, 5.47, 20.356], [6.843, 7.08, 25.211], [1.591, 0.678, 25.639], [1.514, 0.527, 18.217], [5.211, 0.237, 20.372], [1.588, 3.12, 25.588], [0.224, 3.956, 19.743], [10.591, 6.663, 19.816], [5.088, 3.122, 25.592], [9.948, 2.401, 18.004], [3.34, 3.078, 23.632], [6.613, 6.736, 19.819], [6.839, 2.883, 21.539], [8.59, 5.932, 25.645], [4.058, 8.978, 19.615], [3.276, 6.634, 19.913], [1.621, 6.908, 21.83], [1.577, 4.245, 21.987], [10.341, 8.335, 23.632], [6.842, 8.333, 23.628], [6.877, 7.988, 21.464], [10.342, 7.082, 25.216], [5.092, 5.93, 25.634], [5.075, 6.88, 21.77], [10.343, 3.085, 23.631], [8.625, 4.211, 21.806], [3.343, 7.077, 25.207], [3.342, 8.329, 23.623], [10.343, 1.828, 25.212], [6.844, 0.361, 23.82], [6.843, 1.826, 25.216], [3.332, 2.73, 21.593], [8.627, 1.684, 21.844], [8.593, 0.678, 25.638], [1.592, 9.743, 24.11], [3.342, 1.827, 25.216], [10.328, 7.988, 21.437], [5.01, 4.217, 21.963], [8.591, 8.374, 25.584], [3.391, 8.02, 21.54], [5.091, 8.372, 25.581], [8.594, 3.12, 25.586], [5.091, 4.489, 24.113], [6.843, 5.608, 23.822], [8.592, 4.495, 24.116], [3.314, 1.158, 20.1], [6.823, 1.41, 20.196], [8.608, 6.954, 21.493], [1.594, 8.372, 25.582], [5.093, 9.743, 24.11], [5.057, 1.693, 21.84], [8.503, 0.235, 20.395], [1.594, 5.931, 25.64], [1.495, 1.72, 21.721], [6.837, 3.082, 23.635], [10.272, 9.457, 20.012], [9.497, 1.365, 16.242], [7.084, 5.825, 15.804], [8.565, 5.396, 19.646], [4.398, 10.629, 15.728], [4.24, 7.726, 18.167], [6.869, 9.442, 20.067], [10.428, 7.254, 16.004], [2.982, 2.438, 18.153], [5.199, 1.164, 18.204], [4.991, 4.811, 15.831], [3.408, 1.375, 13.603], [8.087, 7.752, 15.351], [4.152, 2.578, 16.214], [8.881, 3.929, 17.661], [0.759, 9.246, 16.715], [0.237, 4.762, 15.417], [2.75, 7.996, 17.254], [3.293, 6.039, 11.94], [8.409, 0.888, 18.338], [5.566, 1.4, 16.49], [8.43, 4.044, 15.159], [2.748, 4.822, 16.642], [3.292, 3.965, 19.904]]}, "notes_on_the_results": {"known_limit": "Where our DFT code holds a lanthanide's 4f shell in the core, it uses pslibrary's PAW files with an added f projector. That projector was set by agreement with VASP, so a repeat in VASP isn't wholly independent. "}, "run_times": ["melt and quench of 2 cells with the learned potential PET-MAD, 64 runs (167 atoms): 3,200 to 5,192 s each on 4 vCPUs (AMD EPYC, Intel Xeon).", "r²SCAN relaxation in our DFT code, 128 runs (167 atoms): 168 to 844 s each on 16 vCPUs (AMD EPYC, Intel Xeon).", "HSE06 single point in our DFT code, 4 runs (167 atoms): 476 to 1,114 s each on 16 vCPUs (AMD EPYC, Intel Xeon)."]}